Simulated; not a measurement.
{"formula": "Cs2ZnS2", "space_group": "Ibam", "property": "band gap", "method": {"name": "HSE06, without phonons or spin–orbit coupling, but for the values that name the coupling", "program": "dft", "known_error": "In our tests on 150 semiconductors to which it gave 1 to 4 eV, HSE06 missed the measured gap by 0.3 eV on average, and was up to about 1 eV too narrow in ionic ones."}, "notes": ["HSE06's band edges were sought on its k-mesh, at points where the ground state's bands lie at or near their edges, and where its own levels pointed to a narrower gap. So a place that symmetry doesn't fix is usually taken from those bands, and is only rough.", "Coordinates of k are in the reciprocal axes of the conventional cell."], "structure": {"cell": {"a": 7.167, "b": 13.793, "c": 6.344}, "sites": [["Cs", "8j", 0.166, 0.3507, 0], ["Zn", "4a", 0, 0, 0.25], ["S", "8j", 0.1719, 0.0928, 0]], "relaxed_in": "r²SCAN+rVV10", "starting_structure": "a calculated one, made by putting other elements into a structure from the Materials Project or the Crystallography Open Database and relaxing it with the learned potential PET-OMat"}, "values": {"band_gap_eV": 3.8, "gap_type": "indirect", "valence_top_at": "near k = (0, 1, 0.27)", "conduction_bottom_at": "Γ", "least_direct_gap_eV": 3.91, "least_direct_gap_at": "Γ", "band_gap_with_spin_orbit_eV": 3.8}, "ground_state": {"method": "r²SCAN+rVV10", "program": "dft", "energy_above_hull_meV_per_atom": 0, "band_gap_eV": 3.23, "magnetic_order": "none"}, "notes_on_the_results": {"notes": ["Spin–orbit coupling doesn't change the gap in r²SCAN on this structure, and so is taken not to change HSE06's."]}, "run_times": {"this_property": ["HSE06 single point with band energies (10 atoms, 16 k-points, bands at 6 k-points): 13 s on 16 vCPUs (Intel Xeon).", "r²SCAN single point, 2 runs (10 atoms): 8 s (32 k-points) and 16 s (128 k-points) on 4 vCPUs (Intel Xeon).", "r²SCAN single point with band energies, 3 runs (10 atoms, 32 k-points): from 10 s (bands at 11 k-points) to 25 s (bands at 61 k-points) on 4 vCPUs (Intel Xeon), summing to 53 s.", "r²SCAN+SOC single point with band energies (10 atoms, 32 k-points, with a search for the band edges over many further k-points): 19 s on 16 vCPUs (Intel Xeon).", "Together these used 14 vCPU-minutes.", "Of these, the runs added for a study of the band edges with spin–orbit coupling (methods run: r²SCAN, r²SCAN+SOC) used 10 vCPU-minutes.", "A calculation may also rest on runs that weren't added for it."]}}